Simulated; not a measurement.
{"formula": "Ti5Ge4", "space_group": "Pnma", "property": "surface energy and work function", "of": {"face": "(1 0 0)", "termination": "Ge, with 2 Ti at 0.22 Å and 2 Ti at 1.30 Å beneath it as cut"}, "method": {"name": "r²SCAN on a slab", "program": "dft", "known_error": "In our r²SCAN tests, work functions were 0.2 eV too low on average and up to 0.7 (37 faces of 16 crystals), and five elements' mean surface energies within 21% of measurement; compounds' are untested."}, "notes": ["The surface stress is rough: in our test on one face of a metal, it went from 0.8 to 1.9 N/m with the mesh and the thickness.", "The cut isn't flat, but goes round some atoms.", "The slab is bare and stoichiometric. A learned potential (PET-OMat) chose its cut and starting positions, from which r²SCAN relaxed it. A reconstruction may have been missed, and no other thickness was tried."], "values": {"surface_energy_J_per_m2": 1.92, "work_function_eV": 3.95, "tensile_surface_stress_averaged_over_directions_N_per_m": 1.1, "outer_atoms_move_out_from_slab_middle_A": {"Ge": 0.08}}, "structure": {"cell": {"a": 6.651, "b": 12.793, "c": 6.757}, "sites": [["Ti", "4c", 0.1746, 0.25, 0.0033], ["Ti", "8d", 0.0142, 0.094, 0.6783], ["Ti", "8d", 0.1484, 0.6256, 0.8338], ["Ge", "4c", 0.0476, 0.25, 0.3887], ["Ge", "4c", 0.3182, 0.25, 0.6511], ["Ge", "8d", 0.1936, 0.0396, 0.037]], "relaxed_in": "r²SCAN", "starting_structure": "a calculated one from the Materials Project", "slab": {"atoms": 72, "thickness_A": 13.3, "surface_cell": {"a": 6.76, "b": 12.79, "gamma": 90.0}}}, "ground_state": {"method": "r²SCAN", "program": "dft", "energy_above_hull_meV_per_atom": 0, "magnetic_order": "none"}, "notes_on_the_results": {"notes": ["The cut breaks 27.8 Ti–Ge (2.59 to 2.85 Å), 25.5 Ti–Ti (2.89 to 3.46 Å) and 4.6 Ge–Ge (2.53 to 2.81 Å) bonds per nm², for the two new faces together.", "Another cut of this face gives 1.94 J/m²."]}, "run_times": {"this_property": ["The learned potential PET-OMat, first guess at the structure, which DFT may not use (36 atoms): 14 s on 4 vCPUs (AMD EPYC).", "The learned potential PET-OMat, screening and relaxations of candidate slabs, 4 runs (at most 112 atoms): from 44 s (1 face) to 5.4 min (12 faces) on 16 vCPUs, summing to 8.6 min.", "r²SCAN relaxation in a fixed cell, 5 runs (cell with vacuum): from 52 s (36 atoms, 36 k-points, 6 steps) to 3.7 min (72 atoms, 18 k-points, 7 steps) on 16 vCPUs (AMD EPYC), summing to 11 min.", "r²SCAN single point, 8 runs: from 39 s (36 atoms, 72 k-points, cell with vacuum) to 3.5 min (72 atoms, 45 k-points, cell with vacuum) on 16 vCPUs (AMD EPYC), summing to 14 min.", "Together these used 8.8 vCPU-hours.", "These runs were for 5 cuts of its faces together."]}}